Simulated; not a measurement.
{"formula": "Mo2Pt", "space_group": "C2/m", "property": "electric field gradients and quadrupole couplings", "method": {"name": "r²SCAN", "program": "dft", "known_error": "These runs use's own PAW data, which differ from the ground state's."}, "notes": ["The gradients are for atoms at rest. Vzz is the tensor's principal value of largest size. A coupling is the size of eQVzz/h, for the isotope's tabulated quadrupole moment Q (Stone, IAEA, INDC(NDS)-0833, 2021). A site's number counts its element's sites in the structure's order.", "Spin–orbit coupling is left out, which can move the gradients at and beside Pt. In our tests it moved some heavy elements' by next to nothing, and Bi's in Bi₂Se₃ by over half.", "We haven't compared a gradient at Pt with measurement, so the known error doesn't cover it."], "caution": "Some of these results are doubtful; see the notes after them.", "values": {"sites": {"Mo1": {"Vzz_1e21_V_per_m2": 5.57, "asymmetry": 0.18, "isotope": "95Mo", "quadrupole_coupling_size_MHz": 2.96, "highest_NQR_line_MHz": 0.883}, "Mo2": {"Vzz_1e21_V_per_m2": 2.81, "asymmetry": 0.73, "isotope": "95Mo", "quadrupole_coupling_size_MHz": 1.49, "highest_NQR_line_MHz": 0.413}, "Pt": {"Vzz_1e21_V_per_m2": -4.22, "asymmetry": 0.2, "Vzz_axis": "towards a neighbouring Mo"}}}, "structure": {"cell": {"a": 10.479, "b": 2.672, "c": 6.761, "beta": 103.3}, "sites": [["Mo", "4i", 0.1355, 0, 0.0205], ["Mo", "4i", 0.1913, 0, 0.6409], ["Pt", "4i", 0.4691, 0, 0.6923]], "relaxed_in": "r²SCAN", "starting_structure": "a calculated one from the Alexandria database"}, "ground_state": {"method": "r²SCAN", "program": "dft", "energy_above_hull_meV_per_atom": 94, "magnetic_order": "none"}, "notes_on_the_results": {"notes": ["By Löwdin's projections in the DFT code, Pt's d orbitals hold 8.81 electrons, and dxy + dx²−y² − (dxz + dyz)/2 − dz² is −0.01, with z along the axis of Vzz. These counts move charge from anions to cations, so they compare only between sites with like neighbours, and to about 0.03 electron. A positive imbalance makes Vzz more positive, but uneven p orbitals, which aren't counted, often outweigh it.", "The gradient at Pt is what is left of large parts that cancel.", "At Mo1 and Mo2, a coarser mesh of k-points may change the gradient by up to a quarter, or by 0.04 × 10²¹ V/m² where it is small."]}, "run_times": {"this_property": ["r²SCAN single point with electric field gradients (6 atoms, 4,608 k-points): 30 s on 16 vCPUs (Intel Xeon).", "r²SCAN single point with electric field gradients on a coarser k-mesh as a check (6 atoms, 2,100 k-points): 78 s on 4 vCPUs (Intel Xeon).", "r²SCAN single point (6 atoms, 960 k-points): 71 s on 4 vCPUs (Intel Xeon).", "Together these used 18 vCPU-minutes."]}}